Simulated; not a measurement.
{"formula": "Rb2CuBrCl3", "space_group": "Aea2", "property": "magnetic ordering temperature, exchange couplings and magnons", "method": {"name": "r²SCAN+U+rVV10 (U = 3 eV on Cu) fit to collinear orders' energies, with a classical Monte Carlo", "program": "The DFT code and UppASD 6.0.2", "known_error": "Our tests had too few crystals with such spins to give its error."}, "notes": ["These values belong to the calculated collinear order, which may well not be the real one, and another order would have others.", "The couplings are from the energies of collinear orders, with the relaxed crystal held. 14 runs were made, in cells of up to 28 atoms. The k-meshes have 12 to 36 points.", "Without a U, this fit gave KCuF₃ five times its measured temperature, so with spins on Cu its temperatures may be far too high.", "The Curie–Weiss temperature is much rougher than an ordering temperature, and can have the wrong sign where couplings compete.", "A coupling's neighbours are the number of such pairs that an atom of its first site has, on average.", "With the same couplings, quantum spins S would have mean-field and Curie–Weiss temperatures (S + 1)/S times as large as these classical ones.", "With a U the couplings and magnons may still be too strong. Classical spins order too low, which can hide that in the temperature.", "The remaining notes are on the crystal's structure and ground state.", "In our tests on five chlorides and bromides, the gap in r²SCAN with a U was up to 1.5 eV too narrow.", "r²SCAN+U+rVV10 can choose the wrong magnetic order, or give one to a crystal that really has none."], "caution": "Some of these results are doubtful; see the notes after them.", "structure": {"cell": {"a": 7.103, "b": 7.103, "c": 15.915}, "sites": [["Rb", "4a", 0, 0, 0], ["Rb", "4a", 0, 0, 0.2733], ["Cu", "4a", 0, 0, 0.6308], ["Br", "4a", 0, 0, 0.79], ["Cl", "4a", 0, 0, 0.4827], ["Cl", "8b", 0.2251, 0.2251, 0.6336]], "relaxed_in": "r²SCAN+U+rVV10 (U = 3 eV on Cu)", "starting_structure": "a calculated one from the Materials Project"}, "values": {"curie_temperature_K": 19, "mean_field_temperature_K": 44, "curie_weiss_temperature_K": 44, "model_keeps_the_order": true, "magnon_bandwidth_meV": 46, "mean_spins_with_what_they_induce_μB": {"Cu": 1.0}, "chief_couplings": [{"pair": "Cu–Cu", "distance_Å": 5.02, "neighbours": 4, "J_meV": 2.85}]}, "ground_state": {"method": "r²SCAN+U+rVV10", "program": "dft", "energy_above_hull_meV_per_atom": 2, "magnetic_order": "ferromagnetic", "kind_of_order_is_decided_in_this_method": false}, "notes_on_the_results": {"notes": ["They are fitted to E = −Σ J e·e over pairs of unit vectors, so a positive J favours parallel spins. There are 5 couplings, out to 8.7 Å, which take in those of longer bonds. Of the couplings, 4 are too small to tell from none, and taken as none. The fit misses the energies by 0.66 meV per spin, where those energies span 12 meV per spin. So large a misfit could hide weak couplings that matter, so the results are rough.", "All of one atom's couplings add up to: Cu +11.4 meV.", "In the model this order is stable against every small turn, so no spiral, canting or other order lies lower.", "In one direction its order has next to no stiffness, since its layers or chains are hardly coupled or since couplings cancel, and a lone layer or chain of such spins never quite orders. So the Monte Carlo's figure is only an estimate: the temperature at which the order spreads across the finite sample that was simulated, or across one of its layers. Whether and where the real crystal orders would depend on its anisotropy and on quantum fluctuations, which are left out.", "The magnons are from linear spin-wave theory without anisotropy, and some spins twist almost freely, at least in one direction, so no stiffness is given for the long waves.", "The remaining notes are on the crystal's structure and ground state.", "The magnetic order is undecided, since the lowest states are too close to rank with confidence."]}, "run_times": {"this_property": ["r²SCAN+U+rVV10 single point, 13 runs (spin-polarised): from 13 s (14 atoms, 36 k-points) to 69 s (28 atoms, 16 k-points) on 16 vCPUs, summing to 5.4 min.", "r²SCAN+U+rVV10 single point (14 atoms, 36 k-points, spin-polarised): 44 s on 4 vCPUs (Intel Xeon).", "UppASD, classical Heisenberg Monte Carlo temperature scan with the model's ground state and spin waves (2 spins and 4 couplings per cell, supercells of some thousands of spins): 24 s on 16 vCPUs (AMD EPYC).", "Together these used 96 vCPU-minutes."]}}